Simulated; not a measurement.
{"formula": "Y12MgCu6", "space_group": "Im-3", "property": "electric field gradients and quadrupole couplings", "method": {"name": "r²SCAN", "program": "dft", "known_error": "In our tests on 74 crystals, 83 quadrupole couplings of various elements lay typically 10% from the measured ones, and within 25% four times in five, though small ones can be far off."}, "notes": ["The gradients are for atoms at rest. Vzz is the tensor's principal value of largest size. A coupling is the size of eQVzz/h, for the isotope's tabulated quadrupole moment Q (Stone, IAEA, INDC(NDS)-0833, 2021)."], "caution": "Some of these results are doubtful; see the notes after them.", "structure": {"cell": {"a": 9.924}, "sites": [["Y", "24g", 0, 0.1882, 0.2993], ["Mg", "2a", 0, 0, 0], ["Cu", "12e", 0.1221, 0, 0.5]], "relaxed_in": "r²SCAN", "starting_structure": "a calculated one from the Alexandria database"}, "values": {"sites": {"Y": {"Vzz_1e21_V_per_m2": -2.86, "asymmetry": 0.66}, "Mg": {"Vzz_1e21_V_per_m2": 0.0}, "Cu": {"Vzz_1e21_V_per_m2": 7.02, "asymmetry": 0.91, "Vzz_axis": "along ⟨100⟩", "isotope": "63Cu", "quadrupole_coupling_size_MHz": 37.3, "highest_NQR_line_MHz": 21.1}}}, "ground_state": {"method": "r²SCAN", "program": "dft", "energy_above_hull_meV_per_atom": 17, "magnetic_order": "none"}, "notes_on_the_results": {"notes": ["By Löwdin's projections, Cu's d orbitals hold 9.69 electrons, and dxy + dx²−y² − (dxz + dyz)/2 − dz² is +0.02, with z along the axis of Vzz. These counts move charge from anions to cations, so they compare only between sites with like neighbours, and to about 0.03 electron. A positive imbalance makes Vzz more positive, but uneven p orbitals, which aren't counted, often outweigh it.", "At Y, a coarser mesh of k-points may change the gradient by up to a quarter, or by 0.04 × 10²¹ V/m² where it is small.", "Where the asymmetry is near 1, Vzz's sign and axis say little."]}, "run_times": {"this_property": ["r²SCAN single point with electric field gradients, 2 runs (19 atoms): 5 s (6×6×6 k-mesh) and 42 s (8×8×8 k-mesh) on 16 vCPUs.", "r²SCAN single point (19 atoms, 6×6×6 k-mesh): 19 s on 16 vCPUs (Intel Xeon).", "Together these used 18 vCPU-minutes."]}}